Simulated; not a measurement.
{"what": "The passage of one Co atom through graphene with no defect, at 4% biaxial tension.", "series": ["Metals through graphene with no defect, at 4% biaxial tension (the metal changes)", "Co through graphene with no defect, under biaxial tension (the strain changes)"], "method": "Plane-wave PAW DFT in our DFT code, with a smooth cutoff about 510 eV, Gaussian smearing of 0.05 eV, a dipole correction and a search for lower electronic states at each minimum and top. Structures, and every value that names no other method, are from r²SCAN+rVV10 on a shifted 2×2 k-mesh, at its own lattice constant. The values of HSE06+rVV10, rev-vdW-DF2, RPBE are single points at those structures, and not their own minima or saddles. HSE06's rVV10 has our DFT code's own fitted damping. RPBE has no dispersion. Each value under energies includes the change that r²SCAN+rVV10 gave on a shifted 4×4 k-mesh. The periodic cell is neutral, with one guest, and the sheet free-standing, with no substrate, metal film or field. Energies are static, with no zero-point or thermal terms, and with collinear spin and no spin–orbit coupling.", "search": "The learned potential PET-MAD-S 1.6 proposed the structures: it dropped the atom on up to ten spots of each face (or of one, where they're alike) and put it at 16 random places in the sheet, all within 2.3 Å of the cell's middle, and relaxed 5 ways through, of which 1 had its minima relaxed in DFT. The minima and tops given here were then relaxed in r²SCAN+rVV10, with every atom free and the cell fixed, the tops by a climbing elastic band. The atom was also dropped on any of the usual sites that those lacked in r²SCAN+rVV10 itself. The path is the lowest over all those hops, which may be joined through copies by symmetry. Hops that looked far lower than the highest weren't climbed. No path was tried on which the atom stays behind in place of one of the sheet's, so a lower route may exist.", "lab_check": "The barriers are unchecked, as we found no measured one for a metal's passage through a known opening. Against related measurements, mostly on supported sheets or bulk crystals, r²SCAN+rVV10 missed two of our marks. Taking a top under the free atom's energy plus 0.3 eV as passable, it gave 4 of 5 reported outcomes (3 of them inferred with DFT's help), but not the only one that was blocked, Au at bilayer silica. For K on graphene it gave a binding 46% (0.46 eV) stronger, and a height just over 7% lower, than those on graphite, against marks of 25% and 7%. It met our marks on 6 bond lengths in graphene's holes (1.2% off on average; 4 are EXAFS fits of N-doped carbon powders) and on adatoms' sites and magnetism (5 of 6 right, but not Co's site).", "known_errors": "The search can miss a lower path or minimum. A second one, with other random starts and twice the effort, moved 5 of 58 random cases' barriers by over 0.1 eV: one down by 0.4 eV (53%), and four up by 8 to 14%. Another learned potential led DFT to a barrier over 0.1 eV lower in 2 of 27 (by 4 to 5%), and to such a deeper minimum in 1 of 28 (by 7% of its binding). Cells about twice as large moved 10 barriers by 0.05 eV on average (1.5% of their mean, but 45% of the smallest), and their binding energies by up to 7%, though the cases that depend most on the k-mesh weren't among them. In 4 cases VASP, on the same structures, differed by up to 0.02 eV in the barrier (at most 8%) and up to 0.13 eV in the binding energy (29% of that one).", "definitions": "A minimum counts if the guest has pulled none of the sheet's atoms from its place, or else only where no other was found. A landing is the lowest such one that an atom dropped from that side relaxed into, which can lie within the sheet, or at which the proposed paths stopped at over 0.5 Å from the middle on that side, if the way from there has the same top. A barrier is the path's top over that landing, so it leaves out the energy to get away again afterwards. The binding energy is the free atom's and the empty sheet's, less that of the deepest minimum that counts, which needn't lie on the path. A height is over the sheet's middle plane, as that lies about the atom. The solid metal is hcp Co.", "empty_sheet": {"cell": "C72", "unstrained_lattice_constant_A": 2.455, "faces_are_alike": true, "widest_straight_channel_radius_to_the_nuclei_A": 1.47, "buckling_A": 0.0, "cell_moment_muB": {"r²SCAN+rVV10": 0.0, "HSE06+rVV10": 0.0, "rev-vdW-DF2": 0.0, "RPBE": 0.0}, "work_function_of_the_upper_face_eV": 4.6}, "free_atom_moment_muB": {"r²SCAN+rVV10": 3.0, "HSE06+rVV10": 3.0, "rev-vdW-DF2": 3.0, "RPBE": 3.0}, "energies": {"barrier_from_above_eV": {"r²SCAN+rVV10": 4.42, "HSE06+rVV10": 4.8, "rev-vdW-DF2": 4.52, "RPBE": 4.97}, "binding_energy_eV": {"r²SCAN+rVV10": 1.16, "HSE06+rVV10": 0.46, "rev-vdW-DF2": 1.54, "RPBE": 0.8}, "top_over_the_free_atom_eV": {"r²SCAN+rVV10": 3.26, "HSE06+rVV10": 4.34, "rev-vdW-DF2": 2.98, "RPBE": 4.16}, "deepest_minimum_over_the_solid_metal_eV": {"r²SCAN+rVV10": 3.74}, "top_over_the_solid_metal_eV": {"r²SCAN+rVV10": 8.16}}, "agreement": {"barrier_from_above": "The 4 functionals span 0.55 eV (12% of r²SCAN+rVV10's value), and agree on the sign.", "binding_energy": "The 4 functionals span 1.08 eV (93% of r²SCAN+rVV10's value), and agree on the sign.", "top_over_the_free_atom": "The 4 functionals span 1.36 eV (42% of r²SCAN+rVV10's value), and agree on the sign."}, "rates": {"about": "log₁₀ of the passages a second of an atom at the upper landing, by Arrhenius's law with an assumed, and not calculated, attempt frequency of 10¹³ per second. It leaves out getting away on the far side, and the atom's leaving by easier ways.", "at_100_C": {"r²SCAN+rVV10": -46.7, "HSE06+rVV10": -51.8, "rev-vdW-DF2": -48.0, "RPBE": -54.1, "spread_in_decades": 7.4}, "at_400_C": {"r²SCAN+rVV10": -20.1, "HSE06+rVV10": -22.9, "rev-vdW-DF2": -20.8, "RPBE": -24.2, "spread_in_decades": 4.1}}, "landing_from_above": {"height_A": 1.45, "nearest_neighbours_A": {"C": [2.09, 2.09, 2.09, 2.09, 2.09, 2.09]}, "guest_hirshfeld_moment_muB": 1.33, "guest_bader_charge_e": 0.66, "largest_move_of_a_sheet_atom_A": 0.03, "cell_moment_muB": {"r²SCAN+rVV10": 1.0, "HSE06+rVV10": 1.03, "rev-vdW-DF2": 1.0, "RPBE": 1.0}, "about_the_moments": "On the finer k-mesh r²SCAN+rVV10 gives the cell 1.24 μB, so these moments, and the splitting of any levels, come partly from the coarser one.", "work_function_of_the_upper_face_eV": 3.89}, "top_of_the_path": {"height_A": -0.46, "nearest_neighbours_A": {"C": [1.81, 1.81, 1.82, 1.82, 1.88, 1.89]}, "guest_hirshfeld_moment_muB": 0.84, "guest_bader_charge_e": 0.73, "sheet_bonds_opened": ["C–C from 1.47 to 2.31 Å", "C–C from 1.47 to 2.10 Å", "C–C from 1.47 to 2.31 Å"], "largest_move_of_a_sheet_atom_A": 0.67, "cell_moment_muB": {"r²SCAN+rVV10": 1.0, "HSE06+rVV10": 1.0, "rev-vdW-DF2": 1.0, "RPBE": 1.0}, "work_function_of_the_upper_face_eV": 4.54, "energy_of_bending_the_sheet_alone_eV": 8.64}, "path": {"about": "From above to below, in r²SCAN+rVV10, without the finer mesh. Energies count from the landing from above, and the images' include the smearing's entropy.", "steps": [{"minimum_eV": 0.0, "height_A": 1.45, "nearest_neighbours_A": {"C": [2.09, 2.09, 2.09, 2.09, 2.09, 2.09]}}, {"hop": "climbed", "top_eV": 4.42, "images_height_A": [1.45, 1.19, 0.45, 0.14, -0.25], "images_eV": [0.0, 2.46, 4.42, 4.39, 4.38], "images_cell_moment_muB": [1.0, 1.0, 1.0, 1.0, 1.0]}, {"minimum_eV": 4.38, "height_A": -0.25, "nearest_neighbours_A": {"C": [1.81, 1.81, 1.82, 1.83, 1.83, 1.84]}}, {"hop": "climbed", "top_eV": 4.43, "images_height_A": [-0.25, -0.46, -0.97, -1.38, -1.45], "images_eV": [4.38, 4.43, 3.46, 0.67, 0.01], "images_cell_moment_muB": [1.0, 1.0, 1.0, 1.0, 1.0]}, {"minimum_eV": 0.0, "height_A": -1.45, "nearest_neighbours_A": {"C": [2.09, 2.09, 2.09, 2.09, 2.09, 2.09]}}]}, "structures": {"about": "Cartesian positions in Å, from r²SCAN+rVV10, of the guest and of 24 of the sheet's atoms about its way.", "cell": [[15.318, 0.0, 0.0], [-7.659, 13.265, 0.0], [0.0, 0.0, 14.0]], "empty": ["C 0.00 1.47 0.00", "C 1.28 0.74 0.00", "C -1.28 3.68 0.00", "C 0.00 2.95 0.00", "C 2.55 -2.95 0.00", "C 1.28 -0.74 0.00", "C 2.55 -1.47 0.00", "C 2.55 1.47 0.00", "C 3.83 0.74 0.00", "C 1.28 3.68 0.00", "C 2.55 2.95 0.00", "C 3.83 -0.74 0.00", "C -3.83 0.74 0.00", "C -2.55 -2.95 0.00", "C -1.28 -3.68 0.00", "C -3.83 -0.74 0.00", "C -2.55 -1.47 0.00", "C -2.55 1.47 0.00", "C -1.28 0.74 0.00", "C -2.55 2.95 0.00", "C 0.00 -2.95 0.00", "C 1.28 -3.68 0.00", "C -1.28 -0.74 0.00", "C 0.00 -1.47 0.00"], "landing_from_above": ["Co 0.00 0.00 1.43", "C 0.00 1.49 -0.03", "C 1.29 0.74 -0.03", "C -1.28 3.70 0.00", "C 0.00 2.97 0.00", "C 2.56 -2.96 0.00", "C 1.29 -0.75 -0.03", "C 2.57 -1.49 0.00", "C 2.57 1.49 0.00", "C 3.84 0.74 0.00", "C 1.28 3.69 0.00", "C 2.56 2.95 0.00", "C 3.84 -0.74 0.00", "C -3.84 0.74 0.00", "C -2.56 -2.95 0.00", "C -1.28 -3.69 0.00", "C -3.84 -0.74 0.00", "C -2.57 -1.49 0.00", "C -2.57 1.49 0.00", "C -1.29 0.75 -0.03", "C -2.56 2.96 0.00", "C 0.00 -2.97 0.00", "C 1.28 -3.70 0.00", "C -1.29 -0.74 -0.03", "C 0.00 -1.49 -0.03"], "top_of_the_path": ["Co -0.06 -0.01 -0.64", "C 0.29 1.73 -0.18", "C 1.43 1.05 -0.17", "C -1.29 3.72 -0.05", "C 0.05 3.09 -0.06", "C 2.63 -3.03 0.04", "C 1.43 -1.05 -0.15", "C 2.70 -1.57 -0.02", "C 2.70 1.57 -0.03", "C 3.91 0.75 0.00", "C 1.34 3.78 0.02", "C 2.63 3.04 0.03", "C 3.91 -0.75 0.01", "C -3.98 0.74 -0.05", "C -2.60 -2.99 -0.07", "C -1.29 -3.72 -0.05", "C -3.98 -0.74 -0.05", "C -2.75 -1.53 -0.19", "C -2.75 1.53 -0.18", "C -1.74 0.66 -0.46", "C -2.60 2.99 -0.07", "C 0.05 -3.09 -0.05", "C 1.33 -3.78 0.03", "C -1.74 -0.66 -0.48", "C 0.28 -1.73 -0.16"]}, "run_times": ["relaxation with r²SCAN+rVV10 in our DFT code (2 atoms): 4 s on 8 vCPUs (AMD EPYC).", "starting structures, relaxed by the learned potential PET-MAD-S 1.6 (72 atoms): 54 s on 4 vCPUs (AMD EPYC).", "r²SCAN+rVV10 relaxations in our DFT code, with searches for lower electronic states, 8 runs (72 to 73 atoms): 68 to 696 s each on 16 vCPUs (AMD EPYC, Intel Xeon).", "a search for resting places and paths, by the learned potential PET-MAD-S 1.6 (73 atoms): 886 s on 8 vCPUs (AMD EPYC).", "r²SCAN+rVV10 climbing elastic band in our DFT code, with a search for lower electronic states at its top, 2 runs (73 atoms): 1,180 to 1,256 s each on 16 vCPUs (AMD EPYC).", "single points in our DFT code, with searches for lower electronic states, by r²SCAN+rVV10, rev-vdW-DF2, RPBE, 4 runs (1 to 73 atoms): 174 to 1,079 s each on 16 vCPUs (AMD EPYC, Intel Xeon).", "HSE06+rVV10 single point in our DFT code, started from r²SCAN+rVV10's, with searches for lower electronic states, 4 runs (1 to 73 atoms): 26 to 90 s each on one H200.", "single points in our DFT code, with searches for lower electronic states, by r²SCAN+rVV10 (72 atoms): 170 s on 16 vCPUs (AMD EPYC).", "r²SCAN+rVV10 relaxation of the solid metal in our DFT code (2 atoms): 12 s on 8 vCPUs (AMD EPYC)."]}